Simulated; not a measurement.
{"formula": "KNa2CuO2", "space_group": "I4mm", "property": "Pockels effect", "method": {"name": "r²SCAN perturbation theory for χ⁽²⁾, the Raman tensors, the Born charges and the vibrations at Γ, in a clamped cell at 0 K and at low optical frequency", "program": "The DFT code, with our own scripts for combining those by Veithen, Gonze and Ghosez's formula", "known_error": "In our tests on ten bulk crystals with gaps over 1.5 eV in r²SCAN, a main entry was typically 16% from the measured one and 0.6 to 1.3 times it, but three or four times off against films of AlN and GaN, and other entries were rougher."}, "notes": ["r is in Voigt's notation, with x, y and z along a, b and c. Symmetry gives the entries that aren't listed, and all change sign in the inverted crystal.", "Each largest value is over all polarisations of the light and directions of the field. The field's sense, which isn't given, is the one that makes r positive, and its parts' signs follow that.", "A field E changes the refractive index n by −n³rE/2.", "Copper's filled 3d levels lie too high in r²SCAN, which often makes the gap far too narrow, so the electrons' response may be several times too large.", "The remaining notes are on the crystal's structure and ground state.", "A real form can lie above another if it is made at high pressure or temperature. DFT can also misrank two forms, as r²SCAN puts rutile above anatase, and hcp Co above bcc.", "r²SCAN binds monovalent Cu in oxides too weakly against divalent Cu and the metal, by about 0.1 eV for each Cu atom in our test against measurement. So it makes Cu₂O unstable against CuO and Cu, though the real one is stable.", "r²SCAN puts Cu's and Ag's filled d levels too high, so such a compound's gap is typically 0.8 to 1.5 eV too narrow, and can close."], "caution": "The crystal's structure or ground state is in some doubt; see the notes after the results.", "values": {"largest_r_pm_per_V": 1.37, "largest_n3r_pm_per_V": 7.81, "largest_n3r_over_the_permittivity_along_the_field_pm_per_V": 0.78, "of_the_largest_r": {"light_polarised": "along c", "field": "along c", "electrons_part_pm_per_V": -0.16, "ions_part_pm_per_V": 1.52, "clamped_permittivity_along_the_field": 10.0, "vibrations_that_give_most": [{"frequency_cm-1": 222, "part_pm_per_V": 0.73, "kinetic_energy": "74% on Na, 12% on K and 10% on Cu"}, {"frequency_cm-1": 627, "part_pm_per_V": 0.6, "kinetic_energy": "73% on O and 27% on Cu"}, {"frequency_cm-1": 107, "part_pm_per_V": 0.59, "kinetic_energy": "66% on K, 23% on Cu and 10% on O"}]}, "r_pm_per_V": {"r33": -1.37, "r51": 0.34, "r13": -0.16}, "electrons_parts_pm_per_V": {"r33": 0.16, "r51": 0.11, "r13": 0.11}, "ions_parts_pm_per_V": {"r33": -1.52, "r51": 0.24, "r13": -0.26}, "refractive_indices_for_light_polarised": {"across c": 1.769, "along c": 1.787}}, "structure": {"cell": {"a": 4.355, "c": 10.601}, "sites": [["K", "2a", 0, 0, 0], ["Na", "4b", 0, 0.5, 0.2035], ["Cu", "2a", 0, 0, 0.4288], ["O", "2a", 0, 0, 0.2606], ["O", "2a", 0, 0, 0.5978]], "relaxed_in": "r²SCAN", "starting_structure": "a calculated one from the Materials Project"}, "ground_state": {"method": "r²SCAN", "program": "dft", "energy_above_hull_meV_per_atom": 7, "magnetic_order": "none"}, "notes_on_the_results": {"notes": ["The electrons' response keeps r²SCAN's own gap, which is about 2.0 eV on its k-mesh, though a mesh can miss the band edges. The cell is clamped, as above its acoustic resonances, so the part that a piezoelectric strain adds is left out.", "The product n³r is largest for about the same light and field as r.", "The ratio of n³r to the clamped permittivity along the field is largest for about the same light and field as r.", "The remaining notes are on the crystal's structure and ground state.", "The crystal lies 7 meV per atom above another structure of this formula, one from Alexandria in space group Pnnm."]}, "run_times": {"this_property": ["r²SCAN DFPT Raman tensors and χ⁽²⁾ with their ground state (6 atoms, 6×6×6 k-mesh, further k-points of its own for the field's response): 22 s on 16 vCPUs (AMD EPYC).", "r²SCAN DFPT Γ-point phonons, permittivity and Born charges with their ground state (6 atoms, 147 k-points, further k-points of its own for the field's response): 41 s on 4 vCPUs (Intel Xeon).", "Together these used 8.6 vCPU-minutes."]}}